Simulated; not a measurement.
{"formula": "Fe4Co8Ga3Si", "space_group": "R-3m", "property": "magnetocrystalline anisotropy and orbital moments", "method": {"name": "r²SCAN with spin–orbit coupling, in the projected form, by second variation, summed by tetrahedra", "program": "dft", "known_error": "On 20 ferromagnetic metals in our tests, given their measured structures and orders, it had the measured easy direction for 16 and the anisotropy constant within a factor of two for 10, but another order can reverse its sign. r²SCAN has no unique form for spins that can tilt. On 60 random magnets with small cells, in the DFT code but with smearing, older PAW data and coarser k-meshes, the spin–orbit part in its multicollinear form, which we trust less, differed from the projected form's by a median of 21%, and had the other sign for 6. In the projected form, second variation came within 10% of self-consistent runs for 56 of the 58 of those that had both."}, "notes": ["The anisotropy is for 0 K, and includes the dipolar energy. We haven't tested the orbital moments against measurements.", "An element's sites are numbered as they come in the structure.", "The remaining notes are on the crystal's structure and ground state.", "r²SCAN can give a metal moments that are too large, or that the real one lacks, and can choose the wrong order."], "structure": {"cell": {"a": 3.994, "c": 39.173}, "sites": [["Fe", "6c", 0, 0, 0.125], ["Fe", "6c", 0, 0, 0.3752], ["Co", "6c", 0, 0, 0.063], ["Co", "6c", 0, 0, 0.1861], ["Co", "6c", 0, 0, 0.3124], ["Co", "6c", 0, 0, 0.4395], ["Ga", "3a", 0, 0, 0], ["Ga", "6c", 0, 0, 0.2496], ["Si", "3b", 0, 0, 0.5]], "relaxed_in": "r²SCAN", "starting_structure": "a calculated one from the Materials Project"}, "values": {"anisotropy_constant_MJ_per_m3": -0.041, "anisotropy_energy_meV_per_magnetic_atom": -0.0038, "easy_plane_at_right_angles_to": "c", "direction_is_clear_of_the_k_point_error": true, "field_that_turns_it_out_of_the_plane_T": 0.075, "spin_magnetisation_T": 1.37, "orbital_moments_μB": {"spins along c": {"Fe1": 0.043, "Fe2": 0.046, "Co1": 0.039, "Co2": 0.033, "Co3": 0.039, "Co4": 0.041, "Si": -0.002}, "spins along a": {"Fe1": 0.044, "Fe2": 0.045, "Co1": 0.04, "Co2": 0.034, "Co3": 0.041, "Co4": 0.036, "Si": -0.003}}}, "ground_state": {"method": "r²SCAN", "program": "dft", "energy_above_hull_meV_per_atom": 0, "magnetic_order": "ferromagnetic"}, "notes_on_the_results": {"notes": ["Spin–orbit coupling is added to the collinear state by second variation. In r²SCAN the spin moments within atomic spheres are Fe1 2.98, Fe2 2.97, Co1 1.38, Co2 1.31, Co3 1.36, Co4 1.37, Ga1 −0.06, Ga2 −0.06, Si −0.04 μB. The magnetic atoms are taken to be those of Fe1, Fe2, Co1, Co2, Co3 and Co4.", "The spins lie in the plane at right angles to c. Along c they cost 0.0038 meV per magnetic atom more, so K = −0.041 MJ/m³, to within about 0.006 from the k-points and how they are summed.", "In meV per magnetic atom, the energy along a less that along c is made of −0.0034 from spin–orbit coupling in second variation with smearing, −0.0002 from removing the smearing and −0.0002 from the dipolar fields between the atoms (without a sample's shape). Half the change in each element's spin–orbit energy is Fe +0.0011, Co −0.0044, Ga +0.0000, Si +0.0000. That splits what two elements cause together equally between them, and would add up to the first part if second order were exact.", "Orbital moments are means over a site's atoms, projected on orthogonalised (Löwdin) atomic orbitals, in second variation, and positive where parallel to the atom's spin.", "As a magnet it has no easy axis, and so no magnetic hardness.", "The dipolar part is summed over the spin density of the run without spin–orbit coupling. It leaves out each atom's field on itself, taking an atom to be all the points that lie nearest to it.", "In its projected form, r²SCAN sees the spin density only along the direction that is being tested, so a tilt of the spins away from that direction has no exchange field.", "The finest k-mesh has 2,048 points. The directions' energies are summed on it by tetrahedra, which have no smearing but converge more slowly with the k-mesh. The density, the spin and orbital moments and the elements' shares have a Gaussian smearing of 0.1 eV. The PAW data and the cutoff, of 561 eV, are the defaults of the DFT code."]}, "run_times": {"this_property": ["r²SCAN single point (16 atoms, 256 k-points, spin-polarised): 24 s on 8 vCPUs (Intel Xeon).", "NumPy and SciPy, dipolar sum over the spin density: 8 s on 8 vCPUs (Intel Xeon).", "r²SCAN single point with force-theorem magnetic anisotropy, continued from the converged state, 2 runs (16 atoms, 256 k-points, spin-polarised): 73 s and 4.6 min (2,048-point k-mesh for the non-self-consistent bands) on 8 vCPUs (Intel Xeon).", "Together these used 51 vCPU-minutes."]}}